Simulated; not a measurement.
{"title": "On AgCl(100), one Ag atom takes 1 PMe₃", "sort": "ligand addition", "process": "A model of a step in thermal atomic layer etching. Materials and reagents are varied systematically, so this pair needn't be a known or workable etch.", "surface": "AgCl(100). The reacting atom is one of the top Ag atoms, chosen for its low coordination. It starts with 4 Cl as neighbours, of which no Cl is terminal.", "notation": "Each energy is that of its equation's right side less the left, so it's negative where energy is released. What isn't in square brackets is a gas. PMe₃ is trimethylphosphine.", "series": [{"series": "On chlorides, heavier halides and chlorinated surfaces, a metal atom takes 1 PMe₃", "what_changes": "the surface", "here": "AgCl(100)"}, {"series": "On AgCl(100), one Ag atom takes 1 of a neutral base", "what_changes": "the ligand", "here": "PMe₃"}, {"series": "On AgCl(100), one Ag atom takes one PMe₃ after another", "what_changes": "their number", "here": 1}], "method": {"slab": "The slab was cut from the crystal, at r²SCAN+rVV10's lattice, as a stoichiometric and nonpolar one whose ending the learned potential PET-MAD chose. Both its sides were relaxed in r²SCAN+rVV10 before its lowest atoms were held. As it relaxed, its top layer sheared, which made the Ag–Cl bonds there very uneven. For this record DFT relaxed all but the 24 held atoms of the slab's 96 (Ag₄₈Cl₄₈), in a periodic cell of 14.02 by 14.02 Å at 67° (1.81 nm²) that is 27.5 Å high.", "dft": "Plane-wave PAW DFT in our DFT code, with a cutoff of 570 eV (around which the plane waves fade out), the Γ point alone, Gaussian smearing of 0.02 eV and a dipole correction. Each gas is one molecule in a box, at the same cutoff. Structures were converged on r²SCAN+rVV10's own forces, to 0.03 eV/Å unless a doubt says otherwise, by our optimiser, in which a learned potential only chooses the next point. Each energy is then a single point with a search for lower electronic states, magnetic ones included. The values in HSE06-D3(BJ), rev-vdW-DF2, RPBE and ωB97M-V are such single points on r²SCAN+rVV10's structures, and not those methods' own minima or saddles. RPBE has no dispersion term, so can put a state that dispersion binds, as it does a large adsorbed molecule, far too high. VASP 6.6.1 repeated r²SCAN+rVV10's single points, with its own PAW datasets and a cutoff of 600 eV.", "search": "Each changed surface was searched with the potential PET-MAD-S 1.6, learned from r²SCAN without spin, with D3(BJ) added, in 144 to 528 relaxations from random starts, short hot dynamics, ligands placed anew and hops of anions. Only forms in which every ligand is whole and bonded to the reacting atom, and no other metal atom has moved by over 1.6 Å, were counted. Those counts include a deeper search, from new starts and with more moves of anions, for the surface without its Ag atom and 1 Cl. The vacancy was also searched without the limit on moves, which gained 0.1 eV at most. Molecules' shapes and spins were searched with the learned potential OrbMol-v2. DFT relaxed the lowest one or few of each, and its own lowest is given. A lower form may exist.", "crystal": "The bulk crystal is AgCl in the space group Fm-3m, relaxed in r²SCAN+rVV10, with a 7×7×7 mesh of k-points."}, "known_errors": ["This sort of step hasn't been checked against measurements on surfaces.", "A search with twice the effort and another seed led DFT to a form of one of the changed surfaces over 0.1 eV lower in 11 of 46 repeated cases (by up to 1.33 eV). Those repeats were made without any deeper search. On halides, slabs with 1.5 to 2.1 times the atoms changed 12 cases' energies by 0.076 eV on average (2.1% of their mean size), and by at most 0.22. VASP, on the same structures and where it found the same total moments, changed 26 cases' energies by 0.035 eV on average (1.3% of their mean size), and by at most 0.18. A finer k-mesh changed 24 cases' energies by 0.007 eV on average (0.2% of their mean size), and by at most 0.08.", "With two or more ligands on the atom, one search alone can miss a far lower form. ", "Molecules and crystals passed our check of the changes between like cases, against measured or tabulated enthalpies, which include the vibrations that these energies lack. r²SCAN+rVV10's mean errors, with their shares of the enthalpies' mean size, were 0.17 eV (5%) for 19 sublimations of halides, 0.10 eV (9%) for 13 gaseous dimers and adducts, 0.31 eV (33%) for 9 gas reactions that each exchange two to four F for Cl (half of it from InF₃ alone) and 0.33 eV (35%) for 4 reactions that form gaseous acetylacetonates. In the first two groups its values mostly lie above the enthalpies. On r²SCAN+rVV10's structures the four shares were 4, 8, 50 and 52% in HSE06-D3(BJ); 11, 10, 39 and 46% in rev-vdW-DF2; 43, 42, 41 and 53% in RPBE; 4, 5, 35 and 24% in ωB97M-V.", "Energies are electronic ones, extrapolated to no smearing, with no zero-point, thermal or entropy terms and no spin–orbit coupling. They hold for this slab and coverage, and the slab's size wasn't varied for this case.", "These are differences between minima. No barrier was calculated, nor any decomposition of the ligands, and each gas is the one written molecule, though some would condense or form larger ones."], "doubts": ["Some of these results are doubtful; see the notes after them."], "values": [{"quantity": "energy to take up the last ligand", "definition": "[the starting surface] + PMe₃ → [the surface with 1 PMe₃ on its Ag atom]", "eV": {"r²SCAN+rVV10": -1.47, "HSE06-D3(BJ)": -1.48, "rev-vdW-DF2": -1.32, "RPBE": -0.32, "ωB97M-V": -1.32, "r²SCAN+rVV10 in VASP": -1.47}, "agreement": "The 4 methods with dispersion agree on the sign, and span 0.16 eV, or 11% of r²SCAN+rVV10's value. RPBE, without dispersion, has the same sign as r²SCAN+rVV10."}, {"quantity": "energy for the atom to leave with its ligands", "definition": "[the surface with 1 PMe₃ on its Ag atom] → [the surface without its Ag atom and 1 Cl] + AgCl(PMe₃)", "eV": {"r²SCAN+rVV10": 2.4, "HSE06-D3(BJ)": 2.41, "rev-vdW-DF2": 1.75, "RPBE": -0.35, "ωB97M-V": 2.66, "r²SCAN+rVV10 in VASP": 2.41}, "agreement": "The 4 methods with dispersion agree on the sign, and span 0.91 eV, or 38% of r²SCAN+rVV10's value. RPBE, without dispersion, has the opposite sign to r²SCAN+rVV10."}, {"quantity": "energy for the atom to leave as its plain halide", "definition": "[the starting surface] → [the surface without its Ag atom and 1 Cl] + AgCl", "eV": {"r²SCAN+rVV10": 3.09, "HSE06-D3(BJ)": 2.92, "rev-vdW-DF2": 2.4, "RPBE": 0.99, "ωB97M-V": 3.15, "r²SCAN+rVV10 in VASP": 3.08}, "agreement": "The 4 methods with dispersion agree on the sign, and span 0.75 eV, or 24% of r²SCAN+rVV10's value. RPBE, without dispersion, has the same sign as r²SCAN+rVV10."}, {"quantity": "energy of the whole removal from this site", "definition": "[the starting surface] + PMe₃ → [the surface without its Ag atom and 1 Cl] + AgCl(PMe₃)", "eV": {"r²SCAN+rVV10": 0.94, "HSE06-D3(BJ)": 0.94, "rev-vdW-DF2": 0.43, "RPBE": -0.66, "ωB97M-V": 1.34, "r²SCAN+rVV10 in VASP": 0.94}, "agreement": "The 4 methods with dispersion agree on the sign, and span 0.91 eV, or 97% of r²SCAN+rVV10's value. RPBE, without dispersion, has the opposite sign to r²SCAN+rVV10."}, {"quantity": "energy of the whole removal from the bulk crystal", "definition": "[one Ag atom's share of the bulk crystal] + PMe₃ → AgCl(PMe₃)", "eV": {"r²SCAN+rVV10": 0.38, "HSE06-D3(BJ)": 0.47, "rev-vdW-DF2": 0.1, "RPBE": -0.6, "ωB97M-V": 0.56}, "agreement": "The 4 methods with dispersion agree on the sign, and span 0.46 eV, or 121% of r²SCAN+rVV10's value. RPBE, without dispersion, has the opposite sign to r²SCAN+rVV10."}], "states": {"about": "All of these are r²SCAN+rVV10's, unless a key names another method. An atom's number is its place in the cell, and a bonded neighbour is any atom within about 1.3 times the sum of the covalent radii. A slab's gap and edges are those of the whole thin slab at its k-points, surface states and underside included, so they aren't the material's own. Where a molecule has no bound empty level, its LUMO is a state of its box. The dipole is the whole cell's, and is positive where its positive end is on top. Numbers differ from state to state. Positions are those of the reacting atom, its ligands and their bonded neighbours, or of the atoms around a vacancy, with the vacuum along +z.", "each": [{"state": "the starting surface", "formula": "Ag₄₈Cl₄₈", "bonded_neighbours_Å": {"Ag46": "Cl79 2.55, Cl84 2.58, Cl71 2.71, Cl83 2.85"}, "bonds_that_tie_it_to_the_surface_Å": {"Ag46": [2.55, 2.58, 2.71, 2.85]}, "bader_charges_e": {"Ag46": 0.59}, "gap_eV": {"r²SCAN+rVV10": 1.77, "HSE06-D3(BJ)": 2.72}, "band_edges_from_the_vacuum_eV": {"r²SCAN+rVV10": {"highest_filled": -6.19, "lowest_empty": -4.42}, "HSE06-D3(BJ)": {"highest_filled": -6.84, "lowest_empty": -4.13}}, "dipole_e_Å": -0.01, "positions_Å": "Ag46 6.80 3.59 14.07; Cl71 6.50 4.35 11.48; Cl79 9.25 3.05 14.49; Cl83 6.01 0.88 14.49; Cl84 4.42 4.50 14.48"}, {"state": "the surface with 1 PMe₃ on its Ag atom", "formula": "Ag₄₈PC₃H₉Cl₄₈", "bonded_neighbours_Å": {"Ag46": "P97 2.38, Cl71 2.50"}, "bonds_that_tie_it_to_the_surface_Å": {"Ag46": [2.5]}, "ligands'_bonds_to_metal_atoms_Å": ["PMe₃: P97–Ag46 2.38"], "rise_from_its_starting_place_Å": 0.23, "bader_charges_e": {"Ag46": 0.42, "P97": 1.85, "sum over the ligands": 0.33}, "gap_eV": {"r²SCAN+rVV10": 1.78, "HSE06-D3(BJ)": 2.64}, "band_edges_from_the_vacuum_eV": {"r²SCAN+rVV10": {"highest_filled": -5.49, "lowest_empty": -3.72}, "HSE06-D3(BJ)": {"highest_filled": -6.09, "lowest_empty": -3.46}}, "dipole_e_Å": 0.65, "positions_Å": "Ag46 6.76 3.79 14.30; Cl71 6.57 4.27 11.85; P97 6.87 3.38 16.64; C98 5.25 3.05 17.40; C99 7.52 4.78 17.60; C100 7.88 1.98 17.22; H101 4.57 3.88 17.20; H102 5.35 2.91 18.48; H103 4.82 2.15 16.96; H104 6.91 5.66 17.41; H105 7.52 4.55 18.67; H106 8.54 4.99 17.28; H107 7.53 1.06 16.75; H108 8.92 2.14 16.95; H109 7.80 1.88 18.31"}, {"state": "PMe₃", "formula": "PC₃H₉", "bader_charges_e": {"P1": 1.6}}, {"state": "the surface without its Ag atom and 1 Cl", "formula": "Ag₄₇Cl₄₇", "other_starts_relaxed_by_dft_lie_higher_by_eV": [0.01, 0.16], "bonded_neighbours_Å": {"Cl69": "Ag24 2.60, Ag30 2.71, Ag34 2.71, Ag33 2.76, Ag32 2.86", "Cl82": "Ag39 2.48, Ag46 2.49, Ag34 2.65", "Ag34": "Cl82 2.65, Cl69 2.71, Cl58 2.76, Cl66 2.82, Cl67 2.84, Cl52 2.86", "Cl81": "Ag45 2.51, Ag33 2.61, Ag38 2.66", "Ag24": "Cl69 2.60, Cl77 2.65, Cl54 2.75, Cl60 2.76, Cl58 2.77", "Ag41": "Cl79 2.47, Cl74 2.50, Cl54 2.70", "Ag33": "Cl81 2.61, Cl68 2.69, Cl69 2.76, Cl66 2.79, Cl62 2.82", "Ag46": "Cl82 2.49, Cl72 2.54, Cl66 2.76"}, "gap_eV": {"r²SCAN+rVV10": 1.71, "HSE06-D3(BJ)": 2.66}, "dipole_e_Å": -0.06, "positions_Å": "Ag24 9.19 3.85 11.72; Ag33 3.93 4.81 11.72; Ag34 5.93 1.69 11.89; Ag41 9.21 6.26 14.03; Ag46 3.26 1.93 14.31; Cl69 6.64 4.30 11.65; Cl81 3.79 4.83 14.33; Cl82 5.59 1.06 14.45"}, {"state": "AgCl(PMe₃)", "formula": "AgPC₃H₉Cl", "bonded_neighbours_Å": {"Ag1": "Cl2 2.28, P3 2.29"}, "bader_charges_e": {"Ag1": 0.29, "Cl2": -0.64, "P3": 1.87}, "homo_lumo_gap_eV": {"r²SCAN+rVV10": 4.96, "HSE06-D3(BJ)": 5.55}, "positions_Å": "Ag1 8.87 8.49 8.35; Cl2 9.26 6.25 8.16; P3 8.48 10.74 8.54; C4 7.25 11.22 9.80; C5 9.93 11.75 8.99; C6 7.87 11.56 7.03; H7 7.13 12.30 9.83; H8 7.57 10.86 10.77; H9 6.29 10.75 9.56; H10 9.67 12.80 9.07; H11 10.71 11.62 8.24; H12 10.33 11.41 9.95; H13 8.59 11.42 6.23; H14 6.93 11.10 6.73; H15 7.71 12.63 7.21"}, {"state": "AgCl", "formula": "AgCl", "bonded_neighbours_Å": {"Ag1": "Cl2 2.28"}, "bader_charges_e": {"Ag1": 0.55, "Cl2": -0.55}}]}, "notes_on_the_results": {"doubts": ["As it relaxed in r²SCAN+rVV10, the slab sheared. Every Ag now has another at about 3.1 Å, against 3.9 in the crystal, so this may not be the real face."]}, "run_times": ["r²SCAN+rVV10 relaxation in our DFT code, with the learned potential PET-MAD choosing the steps, 8 runs (94 to 109 atoms): 35 to 236 s each on 16 vCPUs (AMD EPYC, Intel Xeon).", "r²SCAN+rVV10 single point in our DFT code, with a search for lower electronic states, 8 runs (94 to 109 atoms): 94 to 226 s each on 16 vCPUs (AMD EPYC, Intel Xeon).", "search for low forms with the learned potential PET-MAD and D3(BJ), 5 runs (94 to 109 atoms): 1,223 to 2,705 s each on 16 vCPUs (AMD EPYC, Intel Xeon).", "search for low forms with the learned potential PET-MAD and D3(BJ) (96 atoms): 1,474 s on 32 vCPUs (AMD EPYC).", "rev-vdW-DF2 single point in our DFT code, with a search for lower electronic states, 4 runs (94 to 109 atoms): 47 to 124 s each on 16 vCPUs (AMD EPYC, Intel Xeon).", "RPBE single point in our DFT code, with a search for lower electronic states, 4 runs (94 to 109 atoms): 36 to 126 s each on 16 vCPUs (AMD EPYC, Intel Xeon).", "HSE06-D3(BJ) single point in our DFT code, with a search for lower electronic states, 3 runs (94 to 96 atoms): 20 to 24 s each on one H200.", "ωB97M-V single point in our DFT code, with a search for lower electronic states, 3 runs (94 to 96 atoms): 50 to 63 s each on one H200.", "HSE06-D3(BJ) single point in our DFT code, with a search for lower electronic states (109 atoms): 30 s on one H100.", "ωB97M-V single point in our DFT code, with a search for lower electronic states (109 atoms): 78 s on one H100.", "search for a molecule's low forms with the learned potential OrbMol-v2, 3 runs (2 to 15 atoms): 11 to 75 s each on 8 vCPUs (AMD EPYC).", "r²SCAN+rVV10 relaxation of a molecule in our DFT code, with the learned potential OrbMol-v2 choosing the steps, 3 runs (2 to 15 atoms): 13 to 59 s each on 16 vCPUs (AMD EPYC, Intel Xeon).", "r²SCAN+rVV10 single point of a molecule in our DFT code, with a search for lower electronic states, 3 runs (2 to 15 atoms): 38 to 202 s each on 8 vCPUs (AMD EPYC, AMD EPYC 9755).", "rev-vdW-DF2 single point of a molecule in our DFT code, with a search for lower electronic states, 3 runs (2 to 15 atoms): 22 to 59 s each on 8 vCPUs (AMD EPYC, AMD EPYC 9755).", "RPBE single point of a molecule in our DFT code, with a search for lower electronic states, 3 runs (2 to 15 atoms): 12 to 31 s each on 8 vCPUs (AMD EPYC, AMD EPYC 9755).", "HSE06-D3(BJ) single point of a molecule in our DFT code, with a search for lower electronic states, 2 runs (2 to 13 atoms): 25 to 32 s each on 8 vCPUs (AMD EPYC).", "ωB97M-V single point of a molecule in our DFT code, with a search for lower electronic states, 2 runs (2 to 13 atoms): 62 to 83 s each on 8 vCPUs (AMD EPYC).", "HSE06-D3(BJ) single point of a molecule in our DFT code, with a search for lower electronic states (15 atoms): 14 s on one H100.", "ωB97M-V single point of a molecule in our DFT code, with a search for lower electronic states (15 atoms): 52 s on one H100.", "r²SCAN+rVV10 single point of the bulk crystal in our DFT code, with a search for lower electronic states (2 atoms): 4 s on 16 vCPUs (AMD EPYC).", "rev-vdW-DF2 single point of the bulk crystal in our DFT code, with a search for lower electronic states (2 atoms): 7 s on 16 vCPUs (AMD EPYC).", "RPBE single point of the bulk crystal in our DFT code, with a search for lower electronic states (2 atoms): 3 s on 16 vCPUs (AMD EPYC).", "HSE06-D3(BJ) single point of the bulk crystal in our DFT code, with a search for lower electronic states (2 atoms): 17 s on one H200.", "ωB97M-V single point of the bulk crystal in our DFT code, with a search for lower electronic states (2 atoms): 15 s on one H200."]}